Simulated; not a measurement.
{"formula": "Ba2Cu2SbAs", "space_group": "P-6m2", "property": "electric field gradients and quadrupole couplings", "method": {"name": "r²SCAN+rVV10", "program": "dft", "known_error": "In our tests on 74 crystals, 83 quadrupole couplings of various elements lay typically 10% from the measured ones, and within 25% four times in five, though small ones can be far off."}, "notes": ["The gradients are for atoms at rest. Vzz is the tensor's principal value of largest size. A coupling is the size of eQVzz/h, for the isotope's tabulated quadrupole moment Q (Stone, IAEA, INDC(NDS)-0833, 2021). A site's number counts its element's sites in the structure's order.", "Spin–orbit coupling is left out, which can move the gradients at and beside Sb. In our tests it moved some heavy elements' by next to nothing, and Bi's in Bi₂Se₃ by over half."], "caution": "Some of these results are doubtful; see the notes after them.", "structure": {"cell": {"a": 4.45, "c": 9.359}, "sites": [["Ba", "2g", 0, 0, 0.2398], ["Cu", "1c", "1/3", "2/3", 0], ["Cu", "1f", "2/3", "1/3", 0.5], ["Sb", "1d", "1/3", "2/3", 0.5], ["As", "1e", "2/3", "1/3", 0]], "relaxed_in": "r²SCAN+rVV10", "starting_structure": "a calculated one from the Open Quantum Materials Database"}, "values": {"sites": {"Ba": {"Vzz_1e21_V_per_m2": -5.03, "asymmetry": 0.0, "isotope": "137Ba", "quadrupole_coupling_size_MHz": 28.7, "highest_NQR_line_MHz": 14.4}, "Cu1": {"Vzz_1e21_V_per_m2": 9.64, "asymmetry": 0.0, "Vzz_axis": "along c", "isotope": "63Cu", "quadrupole_coupling_size_MHz": 51.3, "highest_NQR_line_MHz": 25.6}, "Cu2": {"Vzz_1e21_V_per_m2": 9.89, "asymmetry": 0.0, "Vzz_axis": "along c", "isotope": "63Cu", "quadrupole_coupling_size_MHz": 52.6, "highest_NQR_line_MHz": 26.3}, "Sb": {"Vzz_1e21_V_per_m2": -5.54, "asymmetry": 0.0, "isotope": "121Sb", "quadrupole_coupling_size_MHz": 72.7, "highest_NQR_line_MHz": 21.8}, "As": {"Vzz_1e21_V_per_m2": -10.4, "asymmetry": 0.0, "isotope": "75As", "quadrupole_coupling_size_MHz": 78.0, "highest_NQR_line_MHz": 39.0}}}, "ground_state": {"method": "r²SCAN+rVV10", "program": "dft", "energy_above_hull_meV_per_atom": 17, "magnetic_order": "none"}, "notes_on_the_results": {"notes": ["By Löwdin's projections, Cu1's d orbitals hold 9.78 electrons, and dxy + dx²−y² − (dxz + dyz)/2 − dz² is −0.01, with z along the axis of Vzz; Cu2's d orbitals hold 9.79 electrons, and dxy + dx²−y² − (dxz + dyz)/2 − dz² is −0.02, with z along the axis of Vzz. These counts move charge from anions to cations, so they compare only between sites with like neighbours, and to about 0.03 electron. A positive imbalance makes Vzz more positive, but uneven p orbitals, which aren't counted, often outweigh it.", "At Ba, Sb and As, a coarser mesh of k-points may change the gradient by up to a quarter, or by 0.04 × 10²¹ V/m² where it is small."]}, "run_times": {"this_property": ["r²SCAN+rVV10 single point with electric field gradients (6 atoms, 2,916 k-points): 20 s on 16 vCPUs (AMD EPYC).", "r²SCAN+rVV10 single point with electric field gradients (6 atoms, 1,372 k-points): 42 s on 4 vCPUs (AMD EPYC).", "r²SCAN+rVV10 single point (6 atoms, 726 k-points): 34 s on 4 vCPUs (AMD EPYC).", "Together these used 10 vCPU-minutes."]}}